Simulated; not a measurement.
{"material": "amorphous SiO₂/largely crystalline HfO₂ with an oxide layer of 50% La and 50% W, at 10.9×10¹⁴ cations/cm²", "family": "thinner and thicker dipole layers between amorphous silica and largely crystalline hafnia", "design": {"dopant": "W", "codopant": "La", "share": 50, "cations": 12}, "added_cations_1e14_per_cm2": {"La": 5.44, "W": 5.44}, "method": "Learned potentials made this structure. NEP89 quenched the two films, and PET-MAD relaxed them, and then, with every mass set to 25 u, melted the middle of the stack at 5000 K, held it at 3200 K for 4.5 ps, cooled it to 1400 K in 9 ps and then to 100 K, and relaxed it. r²SCAN at 500 eV (PAW, Γ point, dipole correction) then relaxed it for up to 12 steps, towards 0.12 eV/Å. Atoms tagged 0 stayed where the potentials put them, and those tagged 2 moved as one body. The undoped stacks' and crystalline oxides' values were calculated beforehand in the DFT code, with the same PAW files. A threshold shift is the vacuum step of a blank, which is the same stack with a layer of HfO₂, less this stack's. The blank's layer has as many cations as this one. What HSE06 adds to the blank is taken from a blank with eight. No cell was tested for whether bonds still join the silica to the hafnia.", "check_against_measurements": "At this dose the method failed its check. With La, Al and Y, mean shifts from the blank were 0.37 V off, where predicting no shift gives 0.29, though the three came out in the measured order. From the stack with no layer, which wasn't the check's zero, they were 0.20 V off. The measured values were interpolated or scaled from other doses, and the other elements and quantities are unchecked at this one. Measured with La alone, in other stacks: −55 mV for each 10¹⁴/cm² (Suarez-Segovia et al., IEEE Electron Device Letters), and −0.35 V from a cap of unknown dose (Sato et al., VLSI Symposium 2008). No measured shift was compared for W.", "limits": "There is no silicon channel, gate metal or fixed charge, and the layer was put at the interface by hand. The potentials have no explicit long-range electrostatics. PET-MAD's energies favour large dipoles more than r²SCAN's do, so it probably exaggerates differences between layers. The slab's free faces can set its gap. The melt's height is fixed by an assumed volume for each oxide, which the added thickness mostly repeats.", "note": "This is one small glass. Its step scatters from glass to glass by 0.6 to 1.2 V, depending on the layer, so only the mean of many is a prediction. A state's shares are as the DFT code divides it among the atoms, and another division would give other shares.", "zero_of_the_shifts": "The blank only adds HfO₂ to HfO₂, which should shift nothing, yet its vacuum step lies 0.41 ± 0.05 V from that of the stack with no layer, for an unknown cause. So the zero of these shifts is unsure by about that much, and those from the blank were mostly more negative than the measured ones.", "threshold_shift_of_all_cells_V": {"mean": -0.725, "standard_error": 0.071, "cells": 125, "mean_from_the_stack_with_no_layer": -0.318}, "r2SCAN": {"vacuum_step_hafnia_less_silica_eV": -1.673, "slab_gap_eV": 3.111, "highest_filled_state_shares": {"O": 0.96, "Si": 0.02, "Hf": 0.01, "W": 0.0, "La": 0.02}, "lowest_empty_state_shares": {"O": 0.39, "Si": 0.0, "Hf": 0.05, "W": 0.56, "La": 0.0}, "threshold_shift_V": 0.065, "largest_force_left_eV_per_angstrom": 0.072, "dopants": {"La": {"effective_coordination_number": 5.44, "oxygen_bond_angstrom": 2.433, "share_of_its_oxygens_on_Si": 0.28, "share_of_its_oxygens_on_Hf": 0.53}, "W": {"effective_coordination_number": 4.12, "oxygen_bond_angstrom": 1.802, "share_of_its_oxygens_on_Si": 0.08, "share_of_its_oxygens_on_Hf": 0.38}}, "Si_O_Si_bridges": 42, "oxygens_on_one_Si": 12, "O_O_bonds": 0}, "structure_from_the_learned_potentials": {"cell_angstrom": [10.5, 10.5, 32.0], "elements": "O Si O O O O Si O O O Si O O O Si O O Si O Si O Si O O O Si O Si Si O Si Si O O O O Si O O O O O Si O O O O O Si Si Si Si O O O O O O O O Si O O Si Si Si O O Si O Si O Hf O O O Hf Hf Hf O O O Hf Hf O O O Hf Hf O O Hf O O O O Hf O O Hf Hf Hf O O O O O O Hf O Hf O O O O O Hf O Hf Hf O Hf O Hf O O O O O O Hf O Hf O O O O O Hf Hf O O O O O O O O O O W W La O O O W O O W W La O O O O O O O La O O O O O La O La La W O O O", "tags": "101011110110010110111010100010111101110000100001001010100100000101101100222222211122122112121111122112221122211121212121212121212211221212111211111111111111111111111111111111111111111", "positions_angstrom": [[7.468, 9.974, 15.252], [9.276, 6.598, 8.73], [1.313, 10.341, 10.221], [2.996, 5.014, 5.013], [7.121, 1.989, 11.151], [6.586, 7.294, 11.0], [0.321, 5.52, 14.842], [0.136, 0.237, 12.545], [1.563, 6.036, 6.744], [8.928, 6.425, 10.263], [0.248, 0.783, 11.034], [9.256, 2.443, 7.298], [2.486, 1.594, 8.738], [7.275, 8.944, 12.872], [8.118, 1.306, 7.187], [9.282, 0.679, 10.314], [2.897, 3.761, 9.982], [5.619, 5.34, 8.284], [5.226, 8.589, 14.667], [2.788, 0.349, 9.75], [7.252, 4.615, 10.946], [3.418, 9.474, 7.267], [5.241, 0.838, 13.252], [8.483, 7.932, 8.212], [4.844, 9.118, 11.838], [4.455, 5.193, 5.716], [5.246, 6.572, 5.354], [1.819, 4.564, 6.08], [6.374, 8.83, 11.483], [4.248, 5.209, 7.374], [4.149, 0.015, 12.398], [1.279, 3.6, 10.074], [1.115, 7.301, 12.047], [10.345, 7.024, 14.997], [0.328, 7.123, 8.676], [3.208, 5.58, 11.8], [6.867, 8.742, 14.457], [0.81, 4.89, 10.942], [0.644, 3.569, 8.585], [4.739, 2.2, 7.43], [10.146, 8.079, 6.302], [4.772, 8.794, 6.691], [7.701, 6.131, 11.235], [6.522, 4.073, 7.765], [7.016, 1.912, 6.153], [3.622, 9.763, 8.87], [6.17, 6.789, 7.812], [6.998, 9.917, 10.465], [5.922, 2.996, 6.674], [5.887, 7.631, 6.438], [7.681, 0.854, 10.131], [8.675, 8.676, 6.786], [3.678, 0.785, 11.023], [8.685, 10.321, 6.835], [0.787, 2.311, 10.933], [0.257, 4.085, 5.977], [2.465, 3.141, 6.602], [8.319, 6.243, 12.715], [2.119, 8.528, 7.12], [7.323, 1.287, 8.601], [10.026, 3.853, 7.431], [3.101, 0.407, 6.534], [5.366, 3.873, 5.414], [4.014, 4.579, 10.805], [0.922, 7.451, 7.183], [6.568, 3.38, 11.754], [4.969, 3.557, 11.637], [9.201, 5.213, 7.831], [1.592, 5.784, 12.071], [5.029, 5.338, 9.78], [3.167, 1.871, 7.282], [7.318, 8.254, 5.948], [9.766, 2.297, 25.457], [8.411, 9.301, 26.918], [3.16, 5.797, 26.928], [8.41, 5.796, 26.919], [9.778, 5.796, 25.451], [7.109, 4.044, 26.557], [9.778, 9.298, 25.449], [9.184, 7.552, 20.925], [4.187, 0.424, 21.274], [4.101, 9.346, 23.349], [1.864, 7.547, 26.558], [7.115, 7.548, 26.549], [1.871, 5.19, 22.253], [8.352, 0.561, 24.967], [5.961, 2.299, 26.986], [8.495, 0.706, 22.759], [8.587, 5.773, 20.037], [3.102, 4.039, 24.976], [10.463, 9.593, 14.948], [1.856, 0.549, 26.565], [9.732, 2.284, 23.331], [0.156, 9.012, 18.591], [4.381, 5.73, 23.308], [4.787, 3.971, 21.416], [1.394, 0.315, 14.444], [0.708, 2.297, 26.987], [5.631, 4.045, 25.173], [0.17, 9.543, 20.557], [5.618, 2.029, 21.672], [4.526, 5.797, 25.455], [0.382, 4.045, 25.174], [5.97, 5.802, 26.977], [10.102, 6.213, 18.622], [7.402, 2.655, 22.326], [3.114, 7.549, 24.973], [5.63, 0.551, 25.173], [4.514, 2.298, 25.464], [9.264, 9.295, 23.252], [2.829, 0.526, 22.786], [3.116, 2.085, 18.404], [5.971, 9.296, 26.979], [7.991, 4.44, 18.494], [5.641, 7.549, 25.161], [4.963, 9.793, 17.971], [7.109, 0.55, 26.556], [6.849, 4.647, 16.148], [4.525, 9.299, 25.457], [8.473, 7.467, 22.814], [3.152, 2.3, 26.946], [5.54, 5.972, 21.59], [8.353, 4.038, 24.969], [8.861, 4.031, 22.747], [0.719, 5.801, 26.982], [1.471, 9.653, 22.278], [3.16, 9.3, 26.929], [4.397, 2.158, 23.347], [0.382, 0.552, 25.174], [3.101, 0.561, 24.978], [7.533, 5.31, 14.332], [2.26, 7.352, 17.72], [1.857, 4.044, 26.564], [8.402, 2.299, 26.936], [9.635, 5.863, 23.376], [0.393, 7.548, 25.164], [6.546, 9.334, 20.064], [8.366, 7.549, 24.964], [5.336, 9.195, 21.752], [3.21, 3.972, 22.835], [5.074, 6.519, 16.852], [0.718, 9.294, 26.98], [6.17, 1.56, 19.751], [5.43, 5.736, 14.07], [2.93, 6.846, 14.973], [7.031, 3.548, 13.321], [4.082, 3.087, 15.824], [9.637, 4.262, 20.885], [6.58, 0.24, 22.405], [1.389, 0.462, 19.898], [1.344, 6.562, 18.986], [10.239, 3.082, 16.105], [6.517, 1.643, 14.884], [0.815, 4.722, 16.191], [0.142, 2.586, 17.747], [9.404, 4.576, 14.8], [6.39, 0.024, 18.74], [1.468, 7.627, 20.449], [2.832, 10.183, 13.258], [4.47, 2.777, 17.482], [4.622, 6.898, 15.164], [9.314, 8.595, 16.742], [7.643, 6.951, 17.681], [2.329, 0.154, 16.129], [9.343, 0.444, 21.007], [0.735, 2.195, 14.939], [7.496, 7.336, 14.982], [6.445, 6.01, 19.718], [7.559, 5.487, 21.943], [9.975, 8.375, 12.983], [1.189, 5.149, 13.536], [4.305, 7.511, 21.148], [6.523, 7.707, 22.49], [5.832, 1.612, 17.218], [2.102, 2.332, 22.148], [2.53, 9.906, 18.1], [5.084, 4.295, 18.247], [2.364, 7.364, 22.705], [1.027, 2.738, 20.028], [6.68, 5.464, 17.791], [2.036, 4.976, 19.331], [8.622, 2.377, 15.895], [7.913, 10.306, 17.897]]}, "structure_after_r2SCAN": {"cell_angstrom": [10.5, 10.5, 32.0], "elements": "O Si O O O O Si O O O Si O O O Si O O Si O Si O Si O O O Si O Si Si O Si Si O O O O Si O O O O O Si O O O O O Si Si Si Si O O O O O O O O Si O O Si Si Si O O Si O Si O Hf O O O Hf Hf Hf O O O Hf Hf O O O Hf Hf O O Hf O O O O Hf O O Hf Hf Hf O O O O O O Hf O Hf O O O O O Hf O Hf Hf O Hf O Hf O O O O O O Hf O Hf O O O O O Hf Hf O O O O O O O O O O W W La O O O W O O W W La O O O O O O O La O O O O O La O La La W O O O", "tags": "101011110110010110111010100010111101110000100001001010100100000101101100222222211122122112121111122112221122211121212121212121212211221212111211111111111111111111111111111111111111111", "positions_angstrom": [[7.487, 9.975, 15.278], [9.276, 6.598, 8.73], [1.327, 10.349, 10.237], [2.996, 5.014, 5.013], [7.137, 1.998, 11.15], [6.595, 7.298, 11.026], [0.361, 5.459, 14.867], [0.136, 0.248, 12.561], [1.563, 6.036, 6.744], [8.924, 6.426, 10.261], [0.251, 0.784, 11.042], [9.256, 2.443, 7.298], [2.486, 1.594, 8.738], [7.266, 8.926, 12.907], [8.118, 1.306, 7.187], [9.289, 0.676, 10.313], [2.905, 3.748, 9.989], [5.619, 5.34, 8.284], [5.266, 8.536, 14.748], [2.801, 0.354, 9.754], [7.257, 4.618, 10.962], [3.418, 9.474, 7.267], [5.287, 0.859, 13.247], [8.483, 7.932, 8.212], [4.85, 9.132, 11.865], [4.455, 5.193, 5.716], [5.246, 6.572, 5.354], [1.819, 4.564, 6.08], [6.379, 8.835, 11.511], [4.248, 5.209, 7.374], [4.178, 0.049, 12.402], [1.284, 3.598, 10.075], [1.122, 7.262, 12.104], [10.384, 6.966, 15.006], [0.328, 7.123, 8.676], [3.217, 5.56, 11.813], [6.893, 8.728, 14.504], [0.817, 4.886, 10.947], [0.644, 3.569, 8.585], [4.739, 2.2, 7.43], [10.146, 8.079, 6.302], [4.772, 8.794, 6.691], [7.708, 6.132, 11.246], [6.522, 4.073, 7.765], [7.016, 1.912, 6.153], [3.622, 9.763, 8.87], [6.17, 6.789, 7.812], [7.009, 9.919, 10.49], [5.922, 2.996, 6.674], [5.887, 7.631, 6.438], [7.687, 0.857, 10.136], [8.675, 8.676, 6.786], [3.704, 0.8, 11.017], [8.685, 10.321, 6.835], [0.787, 2.312, 10.936], [0.257, 4.085, 5.977], [2.465, 3.141, 6.602], [8.338, 6.229, 12.724], [2.119, 8.528, 7.12], [7.323, 1.287, 8.601], [10.026, 3.853, 7.431], [3.101, 0.407, 6.534], [5.366, 3.873, 5.414], [4.024, 4.568, 10.812], [0.922, 7.451, 7.183], [6.584, 3.378, 11.776], [4.985, 3.558, 11.653], [9.201, 5.213, 7.831], [1.605, 5.746, 12.096], [5.03, 5.334, 9.779], [3.167, 1.871, 7.282], [7.318, 8.254, 5.948], [9.955, 1.889, 25.585], [8.6, 8.893, 27.046], [3.349, 5.389, 27.056], [8.6, 5.388, 27.047], [9.968, 5.388, 25.578], [7.298, 3.636, 26.684], [9.967, 8.89, 25.577], [9.397, 7.139, 21.077], [4.395, 0.067, 21.394], [4.294, 8.954, 23.448], [2.053, 7.138, 26.685], [7.305, 7.139, 26.677], [2.144, 4.799, 22.239], [8.541, 0.153, 25.095], [6.15, 1.891, 27.113], [8.694, 0.293, 22.897], [8.811, 5.416, 20.144], [3.291, 3.631, 25.104], [10.534, 9.552, 14.977], [2.045, 0.141, 26.692], [9.939, 1.876, 23.458], [0.313, 8.738, 18.643], [4.594, 5.354, 23.434], [5.025, 3.594, 21.55], [1.407, 0.329, 14.46], [0.897, 1.889, 27.115], [5.82, 3.636, 25.3], [0.418, 9.289, 20.599], [5.837, 1.649, 21.807], [4.715, 5.389, 25.583], [0.572, 3.636, 25.302], [6.16, 5.394, 27.105], [10.24, 6.013, 18.723], [7.616, 2.246, 22.474], [3.304, 7.141, 25.101], [5.819, 0.143, 25.301], [4.703, 1.89, 25.592], [9.47, 8.885, 23.416], [3.046, 0.17, 22.903], [3.281, 1.973, 18.511], [6.161, 8.888, 27.107], [8.22, 4.38, 18.391], [5.83, 7.141, 25.289], [5.035, 9.692, 17.964], [7.298, 0.142, 26.684], [6.919, 4.61, 16.181], [4.715, 8.891, 25.585], [8.685, 7.063, 22.944], [3.341, 1.892, 27.073], [5.766, 5.6, 21.696], [8.542, 3.63, 25.096], [9.072, 3.622, 22.852], [0.908, 5.392, 27.109], [1.694, 9.331, 22.337], [3.349, 8.892, 27.057], [4.606, 1.777, 23.481], [0.571, 0.143, 25.302], [3.29, 0.153, 25.106], [7.596, 5.296, 14.362], [2.385, 7.275, 17.692], [2.047, 3.636, 26.692], [8.592, 1.891, 27.064], [9.849, 5.448, 23.504], [0.582, 7.14, 25.292], [6.58, 9.053, 20.064], [8.555, 7.141, 25.091], [5.54, 8.823, 21.845], [3.448, 3.6, 22.954], [5.144, 6.42, 16.916], [0.907, 8.886, 27.108], [6.336, 1.315, 19.869], [5.502, 5.708, 14.126], [2.984, 6.748, 15.017], [7.068, 3.545, 13.338], [4.241, 3.018, 15.921], [9.823, 3.865, 20.973], [6.78, -0.16, 22.524], [1.515, 0.277, 19.928], [1.492, 6.436, 18.955], [10.269, 3.063, 16.22], [6.548, 1.638, 14.928], [0.865, 4.696, 16.233], [0.269, 2.534, 17.83], [9.436, 4.535, 14.855], [6.478, -0.182, 18.801], [1.687, 7.395, 20.485], [2.859, 10.247, 13.268], [4.623, 2.698, 17.58], [4.672, 6.833, 15.239], [9.396, 8.506, 16.756], [7.674, 6.929, 17.68], [2.393, 0.206, 16.124], [9.444, -0.035, 21.131], [0.713, 2.175, 15.006], [7.594, 7.342, 14.993], [6.71, 5.77, 19.843], [7.758, 5.085, 22.082], [9.98, 8.35, 13.009], [1.212, 5.079, 13.552], [4.509, 7.125, 21.266], [6.745, 7.346, 22.575], [5.972, 1.528, 17.336], [2.348, 1.982, 22.244], [2.615, 9.8, 18.032], [5.256, 4.196, 18.366], [2.595, 7.005, 22.766], [1.345, 2.612, 20.091], [6.82, 5.399, 17.844], [2.223, 4.858, 19.249], [8.655, 2.357, 16.024], [8.01, 10.128, 17.97]]}, "run_times": ["melt and quench of 2 cells with the learned potential PET-MAD, 64 runs (183 atoms): 2,870 to 6,989 s each on 4 vCPUs (AMD EPYC, Intel Xeon).", "r²SCAN relaxation, 127 runs (183 atoms): 169 to 1,057 s each on 16 vCPUs (AMD EPYC, Intel Xeon).", "HSE06 single point, 3 runs (183 atoms): 567 to 1,254 s each on 16 vCPUs (AMD EPYC, Intel Xeon)."]}